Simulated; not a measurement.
{"fragment": "Ni(CH2CHCH2)Cp", "formula": "NiC8H10", "covered_by": "N(CH3)2*, 3 in the cell, or 2.6 a nm²", "abbreviations": {"Cp": "cyclopentadienyl, C5H5"}, "face": "NiSi₂(111)", "about": "Part of a network of reactions for the thermal atomic layer deposition of NiSi2 on itself. The slab was cut from the crystal at rev-vdW-DF2's lattice (a = 5.437 Å), and is 10.9 Å thick, with its lowest 50% of atoms held and Si outermost. In rev-vdW-DF2 it had the lowest surface energy of 18 endings of 9 low-index faces that aren't polar, each in its smallest cell, at chemical potentials midway between those of the film's equilibria with its two neighbouring solids. In rev-vdW-DF2's tests of this slab with Cl, CO and an adatom, a finer k-mesh than the energies' moved an energy of adsorption by up to 0.02 eV (2.5%), a wider cell (where the site was the same) by 0.009 eV (1.1%), and more held layers by 0.01 eV (1.2%), where the percentages are of those energies' mean size.", "method": "Plane-wave PAW DFT in our DFT code. rev-vdW-DF2 made the structures and vibrations, from starts that learned potentials proposed, and r²SCAN+rVV10, optB88-vdW and RPBE are single points on those structures. optB88-vdW is close kin to rev-vdW-DF2, so their agreement shows little. RPBE has no dispersion, so it binds large fragments too weakly, to the slab and to each other. A star marks what is adsorbed. Energies are electronic, with no zero-point energy unless they say so. PET-MAD ran with D3 dispersion. The slab is Ni36Si72, with its lowest 54 atoms held, in a cell of 1.15 nm² by 30 Å, with a dipole correction. Its k-mesh is 2×2 shifted for structures and 3×3 shifted for energies, which are extrapolated from a Gaussian smearing of 0.2 eV. Each energy had a search for lower electronic states. rev-vdW-DF2's also tested for a magnet, and the other methods have spin only where it found one. In a bond or a structure the slab's atoms are marked (s) and the layer's (l), and z is from the slab's highest atom under the layer alone. Atoms count as bonded within 1.22 times the sum of their covalent radii plus 0.1 Å, and hollows of different stacking aren't told apart. Wavenumbers are with the slab held still, so by the reduced mass the stretch of a bond to one of its atoms is too low, by up to about half where that atom is much the lighter. The layer is held still too, so the stretch of a heavy atom's bond to one of its light atoms can be several times too low. The layer's copies are spectators, and whatever the equation names is added to them. Every structure has that same count, which stay whole on the slab but are arranged anew, and its energy is taken against the layer alone, as its own search arranged it, which needn't be the lowest way. What is added can squeeze the spectators into the rest of a small cell, which can cost more than on a wide face at this coverage. Only a metal atom that is added, bare or in a complex, may bond to spectators, and not if one of its ligands is their like. Any other bond to one counts as another species, and so as another step. Whether such a layer would form, or last at a process's temperature, isn't tested here.", "the_layer_alone_in_rev-vdW-DF2": {"copies_by_their_bonds": {"N to 1 Si": 3}}, "known_errors": ["Against 9 binding energies of H, O and small molecules on Ru, Rh and Ir, derived from measurements, the mean absolute error was 0.33 eV (29% of the mean size) in rev-vdW-DF2, 0.49 (43%) in r²SCAN+rVV10, 0.33 (29%) in optB88-vdW and 0.29 (25%) in RPBE. In rev-vdW-DF2, all of them were too strong. RPBE's error is mostly that of NH₃ and two alkanes, which it binds too weakly or not at all. In rev-vdW-DF2, 7 differences between them of over 0.2 eV (0.61 on average) were 25% off, and 100% had the right sign. So rev-vdW-DF2 missed our pass mark (0.2 eV and 25%, with differences under 50% off and 85% right in sign). Trends between faces are barely tested. No measured case had a halogen, a precursor or a large ligand, or was on Mo or a compound.", "In all 26 whole reactions that were checked against tabulated enthalpies (of metal halides, carbonyls and RuO₄), all four methods put the way from the gaseous precursor to the film too far uphill, by a mean 1.6 to 1.9 eV a molecule (47% to 57% of the mean size). Their spread doesn't show this error, and how it's shared among the steps is unknown.", "That check is of clean faces. Among spectators only two values were checked, water's binding among O on Ru and CO's barrier to burning among O on Rh (with 0.44 of a layer, against the measured 0.5), and the mean absolute error was 0.18 eV (20% of the mean size) in rev-vdW-DF2, 0.33 (37%) in r²SCAN+rVV10, 0.18 (21%) in optB88-vdW and 0.27 (30%) in RPBE. These are too few for a pass.", "A lower arrangement may exist. A fragment that is no step's reactant has seldom had such a start.", "Of 161 random states and tops on covered faces, a search twice as long from another seed found one lower by over 0.1 eV for 29 (18%), by 1.12 eV at most, and only a higher one for 25. It found one for 1 of the 2 that had none.", "In 14 random cases with no spin in the narrower cells, VASP's r²SCAN+rVV10 gave the saddles' heights over their two ends within 0.008 eV of this program's on average (1.0% of their mean size), and 0.04 eV at worst."], "search": "The learned potential PET-MAD relaxed 56 starts, and then 48 changes to the lowest. The starts brought the free molecule down onto the layer or into a hole in it, or took its poses from the clean face, so a lower form may lie behind a barrier. Another learned potential relaxed the lowest again. DFT relaxed 5 of the proposed structures.", "reaction": "Ni(CH2CHCH2)Cp(g) → Ni(CH2CHCH2)(Cp)*", "its_energy_eV": {"covered": {"rev-vdW-DF2": -1.27, "r²SCAN+rVV10": -1.45, "optB88-vdW": -1.48, "RPBE": 0.79, "range": "2.27 eV, 182% of their mean size (0.21 eV without RPBE)", "signs": "differ, but only by RPBE's"}, "clean": {"rev-vdW-DF2": -1.72, "r²SCAN+rVV10": -1.94, "optB88-vdW": -1.84, "RPBE": -0.45}}, "rise_from_the_clean_face_eV": {"rev-vdW-DF2": 0.45, "r²SCAN+rVV10": 0.49, "optB88-vdW": 0.35, "RPBE": 1.24, "range": "0.89 eV, 141% of their mean size (0.14 eV without RPBE)", "signs": "agree"}, "entrance": "PET-MAD pressed the molecule through the layer onto the slab and lifted it off in several ways, and DFT relaxed only the highest point of the lowest one or two, with the height of its centre held and springs that keep its bonds from stretching far, which can raise it. A point whose layer then moved by over 0.8 Å is passed over, so the easiest way in may be lower. It lay 6.3 Å from the slab, and at -0.15 eV against the free molecule in rev-vdW-DF2. So no clear barrier over the gas was seen, but the potential may hide one further in. The layer moved by up to 0.5 Å in that relaxation, so a point further in may lie higher.", "in_rev-vdW-DF2": {"bonded": "Ni to 1 Si; C to 1 Si", "bonded_on_the_clean_face": "Ni to 1 Si; C to 1 Si", "bonds_to_the_slab_Å": {"Ni1–Si(s)": [2.35], "C7–Si(s)": [1.91]}, "own_bonds_Å": {"Ni1–C2": 1.99, "Ni1–C5": 2.06, "C2–C5": 1.4, "C5–C7": 1.5, "Ni1–C10": 2.17, "Ni1–C12": 2.09, "C10–C12": 1.41, "Ni1–C14": 2.1, "C12–C14": 1.45, "Ni1–C16": 2.26, "C14–C16": 1.42, "Ni1–C18": 2.27, "C10–C18": 1.44, "C16–C18": 1.41}, "bader_charge_e": -0.69, "bader_charges_e": {"Ni1": 0.36, "C2": -0.14, "C5": -0.09, "C7": -0.62, "C10": -0.1, "C12": -0.13, "C14": -0.13, "C16": -0.08, "C18": -0.09}, "work_function_eV": {"the_layer_alone": 3.94, "with_it": 3.7}, "to_the_nearest_spectators_Å": ["H8–H(l) 1.99", "H8–H(l) 2.26", "Ni1–H(l) 2.93"], "structure_Å": "Ni1 0.00 0.00 2.29; C2 -0.90 1.77 2.50; H3 -1.56 1.66 3.37; H4 -1.40 2.11 1.59; C5 0.47 1.97 2.67; H6 0.85 1.94 3.70; C7 1.41 2.72 1.76; H8 1.56 3.73 2.18; H9 2.42 2.25 1.79; C10 1.51 -0.83 3.61; H11 2.51 -0.40 3.72; C12 1.11 -1.74 2.61; H13 1.74 -2.16 1.84; C14 -0.30 -2.01 2.81; H15 -0.90 -2.68 2.20; C16 -0.72 -1.32 3.98; H17 -1.72 -1.31 4.40; C18 0.38 -0.58 4.46; H19 0.37 0.11 5.30; Si(s) -0.79 -0.31 0.10; Si(s) 1.09 2.95 -0.11; H(l) 0.45 5.14 3.03; H(l) 3.61 4.67 2.01; H(l) -2.82 -0.71 1.97"}, "run_times": ["a search for a fragment's layers with the learned potential PET-MAD (189 atoms): 6,676 s on 16 vCPUs (AMD EPYC).", "anneals by molecular dynamics, and relaxations with a learned potential, and not DFT (135 atoms): 94 s on one shared H100.", "relaxations with a learned potential, and not DFT, 2 runs (135 to 154 atoms): 1 to 2 s each on one shared H100.", "rev-vdW-DF2 relaxation of a slab in our DFT code, 10 runs (135 to 154 atoms): 136 to 863 s each on 16 vCPUs (AMD EPYC, Intel Xeon).", "rev-vdW-DF2 single point on a slab in our DFT code, with a search for lower electronic states, 8 runs (135 to 154 atoms): 29 to 1,149 s each on 16 vCPUs (AMD EPYC, Intel Xeon).", "a search for a fragment's poses with the learned potential PET-MAD (127 atoms): 819 s on 16 vCPUs (AMD EPYC).", "a search for a fragment's poses among spectators with the learned potential PET-MAD (154 atoms): 2,046 s on 16 vCPUs (AMD EPYC).", "r²SCAN+rVV10 single point on a slab in our DFT code, with a search for lower electronic states, 4 runs (135 to 154 atoms): 184 to 473 s each on 16 vCPUs (AMD EPYC, Intel Xeon).", "optB88-vdW single point on a slab in our DFT code, with a search for lower electronic states, 4 runs (135 to 154 atoms): 72 to 252 s each on 16 vCPUs (AMD EPYC, Intel Xeon).", "RPBE single point on a slab in our DFT code, with a search for lower electronic states, 4 runs (135 to 154 atoms): 53 to 90 s each on 16 vCPUs (AMD EPYC, Intel Xeon).", "rev-vdW-DF2 force constants of an adsorbate by finite differences in our DFT code, 4 runs (154 atoms): 563 to 855 s each on 16 vCPUs (AMD EPYC).", "rev-vdW-DF2 relaxation with a molecule's height held in our DFT code, with the learned potential PET-MAD choosing the steps, 2 runs (154 atoms): 266 to 356 s each on 16 vCPUs (AMD EPYC, Intel Xeon)."]}